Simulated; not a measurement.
{"formula": "BaNd2ZnO5", "space_group": "I4/mcm", "property": "the electronic and static permittivities, Born charges and optical vibrations at Γ", "method": {"name": "the dielectric response, starting from the crystal as relaxed in PBE", "program": "our DFT code", "run_in": "PBE", "as_run": ["Our DFT code calculated the response to a field and the vibrations at Γ by perturbation theory in PBE, for the relaxed crystal. The k-mesh may be coarse for the vibrations. It wasn't refined further, since a small error in their forces would change the static permittivity by under 4%."], "by_quantity": ["birefringence: PBE, of the electrons alone, at long wavelengths; in size", "refractive index: PBE, of the electrons alone, at long wavelengths"], "in_general": "Perturbation theory gives the electronic permittivity and, except in most magnets, the Born charges. Where it can't take the ground state's functional, another stands in. Harmonic vibrations give the ions' part. Against measurements, r²SCAN's electronic permittivity was typically 5% off (HSE06's 2%), at worst 31% high or 66% low, and the top frequency 3%. Across 120 crystals, r²SCAN's static permittivity was typically 4% off below 20, and 21% above. Our DFT code gives the electrons' response and force constants. A repeat uses VASP. Our own scripts take slopes where runs give only forces or Berry phases, impose symmetry and sum rules, find the modes, and apply Gonze and Lee's formulas.", "caveats": ["Our PAW files hold the 4f electrons of Nd in the core, as those of a trivalent ion, so its 4f moments and levels are left out unless a method treats that shell by name."]}, "notes": ["Our DFT code calculated the response to a field and the vibrations at Γ by perturbation theory in PBE, for the relaxed crystal. The k-mesh may be coarse for the vibrations. It wasn't refined further, since a small error in their forces would change the static permittivity by under 4%."], "structure": {"cell": {"a": 6.816, "c": 11.672}, "sites": [["Ba", "4a", 0, 0, 0.25], ["Nd", "8h", 0.1738, 0.6738, 0], ["Zn", "4b", 0, 0.5, 0.25], ["O", "4c", 0, 0, 0], ["O", "16l", 0.1446, 0.6446, 0.3691]], "relaxed_in": "PBE", "starting_structure": "a measured one from the Crystallography Open Database"}, "values": {"electronic_permittivity": 4.8, "static_permittivity": 31.5, "refractive_index": 2.19, "birefringence": 0.019, "lowest_optical_vibration_at_Γ_in_cm⁻¹": 66, "highest_vibration_at_Γ_without_the_longitudinal_shift_in_cm⁻¹": 620, "highest_vibration_at_Γ_with_the_longitudinal_shift_in_cm⁻¹": 628}, "notes_on_the_results": {"notes": ["Electronic permittivity ε∞, with the ions held: 4.83 in the plane of a and b and 4.74 along c, with a mean of 4.80. Well below the gap and above the vibrations, the mean gives a refractive index of 2.190, and the birefringence is 0.019, with the lower index for a field along c.", "Born charges in e, as means over directions: Ba +2.74 (principal values +2.55, +2.55 and +3.12), Nd +3.99 (principal values +3.51, +3.99 and +4.47), Zn +2.02 (principal values +1.69, +1.69 and +2.68), O1 −2.66 (principal values −2.98, −2.98 and −2.01), O2 −2.52 (principal values −3.09, −2.27 and −2.21).", "Static permittivity, with the ions free and the cell held: 32.5 in the plane of a and b and 29.7 along c, with a mean of 31.5. Of the 26.7 that the ions add to the mean, 9.33 comes from the vibration at 161 cm⁻¹ (kinetic energy 57% O and 43% Nd), 4.39 from that at 93 cm⁻¹ (70% Ba and 15% O) and 4.05 from that at 136 cm⁻¹ (54% Nd, 33% Zn and 12% O). The lowest vibration that adds 0.1 or more is at 91 cm⁻¹ (69% Ba and 26% Nd), and adds 1.18. The polar vibrations' mean frequency, weighted by what each adds and taken over inverse squares, is 138 cm⁻¹.", "Optical vibrations at Γ, without the longitudinal shift, run from 66 to 620 cm⁻¹, and number 51. The lowest one's kinetic energy is 80% Ba and 17% Nd, and the highest one's 100% O. With the field that a long polar wave brings, the highest frequency in any direction is 628 cm⁻¹, and that vibration's kinetic energy is 88% O."]}, "run_times": {"this_calculation": ["Our DFT code, PBE DFPT Γ-point phonons, permittivity and Born charges with their ground state (18 atoms, 32 k-points, 64-point k-mesh for the field's response in a reduced basis): 63 s on 16 vCPUs (AMD EPYC)."]}}